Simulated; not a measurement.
{"formula": "GeV4S8", "space_group": "I-4m2", "property": "surface energy and band edges", "of": {"face": "(1 0 0)", "termination": "half a plane of S, with 0.5 S (out of 2 S) at 0.11 Å, half a plane of V at 0.36 Å, half a plane of GeV2S4 at 1.86 Å, half a plane of V at 3.36 Å, S at 3.47 Å, 1.5 S (out of 2 S) at 3.59 Å, half a plane of S at 3.72 Å and V at 3.83 Å beneath it as cut"}, "method": {"name": "r²SCAN on a slab", "program": "dft"}, "notes": ["The cut isn't flat, but goes round some atoms.", "The cut breaks 11.8 V–S (2.55 to 2.56 Å) bonds per nm², for the two new faces together.", "The slab is bare and stoichiometric. A learned potential (PET-OMat) chose its cut and starting positions, from which r²SCAN relaxed it.", "The remaining notes are on the crystal's structure and ground state.", "r²SCAN can choose the wrong magnetic order, or give one to a crystal that really has none."], "caution": "Some of these results are doubtful; see the notes after them.", "structure": {"cell": {"a": 6.941, "c": 9.751}, "sites": [["Ge", "2a", 0, 0, 0], ["V", "8i", 0.2163, 0, 0.3938], ["S", "8i", 0.252, 0, 0.6262], ["S", "8i", 0.2683, 0, 0.1338]], "relaxed_in": "r²SCAN", "starting_structure": "a calculated one from the Materials Project", "slab": {"atoms": 78, "thickness_A": 10.4, "surface_cell": {"a": 9.75, "b": 13.88, "gamma": 90.0}}}, "values": {"surface_energy_J_per_m2": null, "ionisation_energy_eV": null, "electron_affinity_eV": null}, "ground_state": {"method": "r²SCAN", "program": "dft", "energy_above_hull_meV_per_atom": 4, "magnetic_order": "antiferromagnetic"}, "notes_on_the_results": {"notes": ["More than 3.5 Å below the face, neighbouring atoms move 0.5 Å against each other as the slab relaxes, so it may no longer be a piece of this crystal. So its figures are unreliable, and none is given as a value.", "The remaining notes are on the crystal's structure and ground state.", "The crystal's structure is within 0.1 Å of space group F-43m.", "The crystal's relaxation began in space group Imm2 with 13 atoms in the primitive cell, and ended within 0.03 Å of the higher symmetry of space group I-4m2.", "In its magnetic order, a distortion strains the crystal by up to 0.7% and shifts atoms by up to 0.03 Å, which is averaged out in the structure that is given.", "Calculated moments can open a gap as narrow as this crystal's in one that is really a metal, as r²SCAN's do in TaSe₂, though a real gap may also be wider."], "on_the_method": {"known_error": "None applies, since it gives no value."}}, "run_times": {"this_property": ["The learned potential PET-OMat, first guess at the structure, which DFT may not use (26 atoms): 14 s on 4 vCPUs (Intel Xeon).", "The learned potential PET-OMat, screening and relaxations of candidate slabs, 4 runs: from 96 s (at most 96 atoms, 1 face) to 5.4 min (at most 200 atoms, 6 faces) on 16 vCPUs, summing to 11 min.", "r²SCAN relaxation in a fixed cell, 5 runs (spin-polarised, cell with vacuum): from 2.1 min (52 atoms, 16 k-points, 7 steps) to 4.5 min (130 atoms, 9 k-points, 5 steps) on 16 vCPUs (Intel Xeon), summing to 16 min.", "r²SCAN single point, 10 runs (spin-polarised): from 24 s (26 atoms, 100 k-points) to 3.5 min (130 atoms, 9 k-points, cell with vacuum) on 16 vCPUs (Intel Xeon), summing to 16 min.", "r²SCAN single point with band energies, 4 runs (spin-polarised): from 7 s (26 atoms, 18 k-points, bands at 1 k-point) to 5.6 min (130 atoms, 9 k-points, bands at 14 k-points, cell with vacuum) on 16 vCPUs (Intel Xeon), summing to 11 min.", "HSE06 single point with band energies (26 atoms, 18 k-points, bands at 5 k-points, spin-polarised): 2.3 min on 16 vCPUs (AMD EPYC).", "HSE06 single point, 2 runs (spin-polarised, cell with vacuum): 8.3 min (78 atoms, 4 k-points) and 12 min (52 atoms, 9 k-points) on 16 vCPUs (Intel Xeon).", "Together these used 21 vCPU-hours.", "These runs were for 3 cuts of its faces together."]}}